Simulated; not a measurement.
{"formula": "KRh2P2", "space_group": "I4/mmm", "property": "optical response and colour of a metal", "method": {"name": "r²SCAN", "program": "dft", "known_error": "In our tests on 21 metals, its reflectance near 633 nm missed the measured one by 4 percentage points in the median, but by 19 to 28 in copper, TiN and AuAl₂, and in an earlier test by 38 in VN."}, "notes": ["The spectrum is that of independent particles, without local fields or spin–orbit coupling. The free electrons' damping isn't calculated, but taken as 0.1 eV. The transitions between bands are smeared by 0.1 eV, and their lifetimes, which would smooth peaks and dips, are left out.", "A reflectance is a flat surface's at normal incidence, and the colour is that of its mirror reflection in daylight. They and ε are means over polarisations. The film is free-standing and has that mean ε, and the sunlight is AM1.5G. The sphere is far smaller than the wavelength, and a value for a range is a mean over photon energy. The dip is the lowest clear local minimum from 390 to 750 nm, and its place is only rough.", "The lowest plasmon is taken as the first energy at which ε₁ rises through zero with an ε₂ under 2, or under 5 if that zero is sharp. The strongest peak of energy loss can lie far higher. Over 8 eV ε₁ often grazes zero, so the plasmon can be many eV wide, and another zero could have counted. Its energy hasn't been tested against measurement."], "values": {"unscreened_plasma_energy_of_free_electrons_eV": 3.51, "least_unscreened_plasma_energy_over_polarisations_eV": 1.0, "polarisation_of_plasmon_and_onset": "across c", "lowest_plasmon_eV": 14.08, "interband_onset_eV": null, "reflectance_percent": {"450 nm": 45, "550 nm": 34, "633 nm": 32, "650 nm": 32}, "permittivity_at_633_nm": {"ε1": 7.7, "ε2": 7.6}, "dip_in_reflectance": {"wavelength_nm": 740, "reflectance_percent": 30}, "interband_ε2": {"0.5 eV": 5.6, "0.75 eV": 7.1, "1 eV": 8.8, "1.25 eV": 8.7, "1.5 eV": 7.2, "2 eV": 7.6, "3 eV": 11, "5 eV": 4.3}, "colour_CIELAB": {"L*": 66, "a*": 1, "b*": -11, "C*": 11}, "sunlight_absorbed_by_an_opaque_piece_percent": 61, "daylight_through_a_10_nm_film_percent": 41, "width_of_hyperbolic_range_eV": 0.3, "absorption_of_a_small_sphere_in_water_um2_per_um3": {"400 to 700 nm": 13, "700 to 1350 nm": 9.0}, "mean_interband_ε2_from_800_to_2500_nm": 7.7}, "structure": {"cell": {"a": 3.902, "c": 13.153}, "sites": [["K", "2a", 0, 0, 0], ["Rh", "4d", 0, 0.5, 0.25], ["P", "4e", 0, 0, 0.3463]], "relaxed_in": "r²SCAN", "starting_structure": "a measured one from the Crystallography Open Database"}, "ground_state": {"method": "r²SCAN", "program": "dft", "energy_above_hull_meV_per_atom": 0, "magnetic_order": "none"}, "notes_on_the_results": {"notes": ["The free electrons' plasma energy is 3.51 eV (4.2 across c and 1.0 along c). The plasmon is given for light polarised across c, where the crystal conducts best. That polarisation's ε₁ first rises through zero at 1.31 eV, but with an ε₂ of 9.9 that is too damped to count as a plasmon. The lowest zero that is sharp, or has little loss, is the plasmon at 14.08 eV. By axis, the lowest plasmons are: none under 8 eV (a zero at 1.31 eV is too damped) across c and 7.88 eV (a zero at 0.41 eV is too damped) along c.", "Up to 8 eV, the mean ε₂ of the transitions between bands has local peaks of 8.8 at 1.1 eV, 18 at 2.7 eV and 5.5 at 6.3 eV. For light polarised across c, the ε₂ of the transitions between bands is already over 1 at 0.3 eV, the lowest energy that is looked at, so no onset is given. A clear window, in which it stays under 1 just above the plasmon, is looked for only where the plasmon lies under 5 eV.", "Between 0.5 and 5 eV, a small sphere of it in water absorbs with its most prominent peak at 3.31 eV, where its cross-section for each volume is 31 μm² per μm³ and ε is −0.58 + 9.2i for the polarisation that absorbs most. By 5 eV that cross-section has risen further, to 71. The sphere's plasmon needs ε₁ near −3.5 and a small ε₂.", "From 0.47 eV to 0.77 eV the crystal is hyperbolic: ε₁ is negative for one polarisation and positive for another, and in both larger in size than ε₂. The loss matters least at 0.51 eV, where ε is −48 + 21i across c and 5.0 + 1.9i along c. Its lower end is set by the positive ε₁, and just beyond it ε is 2.6 + 3.1i along c. Its upper end is set by the negative ε₁, and just beyond it ε is −12 + 13i across c."]}, "run_times": {"this_property": ["r²SCAN single point with independent-particle optics (5 atoms, 576 k-points, 40 empty bands): 1.9 min on 4 vCPUs (AMD EPYC)."]}}